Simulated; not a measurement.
{"formula": "Cs2KCuCl6", "space_group": "Fm-3m", "property": "band gap", "method": {"name": "HSE06, without phonons or spin–orbit coupling", "program": "dft", "known_error": "In our tests on 44 magnetic insulators of 3d metals, HSE06 missed the measured gap, mostly an edge of absorption, by 0.7 eV on average, and was usually too wide."}, "notes": ["Whether the gap is direct is judged in the zone of the magnetic cell, which is twice as large as the crystal's primitive cell and folds its bands.", "The remaining notes are on the crystal's structure and ground state.", "r²SCAN+rVV10 can choose the wrong magnetic order, or give one to a crystal that really has none."], "structure": {"cell": {"a": 10.535}, "sites": [["Cs", "8c", 0.25, 0.25, 0.25], ["K", "4a", 0, 0, 0], ["Cu", "4b", 0.5, 0.5, 0.5], ["Cl", "24e", 0.2779, 0, 0]], "relaxed_in": "r²SCAN+rVV10", "starting_structure": "a calculated one from the Alexandria database"}, "values": {"band_gap_eV": 1.89, "gap_type": "indirect", "least_direct_gap_eV": 1.93, "sizes_of_the_largest_moments_within_atomic_spheres_μB": {"Cu": 0.88, "Cl": 0.15}}, "ground_state": {"method": "r²SCAN+rVV10", "program": "dft", "energy_above_hull_meV_per_atom": 21, "band_gap_eV": 0.94, "magnetic_order": "antiferromagnetic"}, "run_times": {"this_property": ["HSE06 single point with band energies (20 atoms, 16 k-points, bands at 4 k-points, spin-polarised): 46 s on 16 vCPUs (Intel Xeon)."]}}